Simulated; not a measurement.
{"formula": "YNi3Ga2", "space_group": "P6/mmm", "property": "Raman spectrum", "method": {"name": "harmonic modes at Γ, from force constants by perturbation theory in r²SCAN", "program": "The DFT code, with our own scripts for the modes and their symmetries", "known_error": "In our tests on 8 metals, half of 23 measured Raman lines were met within 2.1%, but three were 13 to 15% off."}, "notes": ["The lines' areas aren't calculated.", "The k-points can move a metal's low modes far: in our tests a denser mesh raised one by half in one metal, and made a large imaginary one real in another.", "The remaining notes are on the crystal's structure and ground state.", "A real form can lie above another if it is made at high pressure or temperature. DFT can also misrank two forms, as r²SCAN puts rutile above anatase, and hcp Co above bcc."], "caution": "Some of these results are doubtful; see the notes after them.", "structure": {"cell": {"a": 8.864, "c": 3.88}, "sites": [["Y", "1a", 0, 0, 0], ["Y", "2d", "1/3", "2/3", 0.5], ["Ni", "3f", 0.5, 0, 0], ["Ni", "6l", 0.1796, 0.3592, 0], ["Ga", "6k", 0.3159, 0, 0.5]], "relaxed_in": "r²SCAN", "starting_structure": "a measured one from the Crystallography Open Database"}, "values": {"lines_allowed_by_symmetry": 9, "strongest_line_cm-1": null, "strongest_line_percent_of_area": null, "strongest_line_efficiency_1e-9_per_cm_per_sr": null, "total_efficiency_1e-9_per_cm_per_sr": null, "lines": [{"frequency_cm-1": 83, "symmetry": "E2g", "kinetic_energy_and_motion": "Ga 64%, Y 33%"}, {"frequency_cm-1": 113, "symmetry": "E1g", "kinetic_energy_and_motion": "Ni 52%, Ga 48%"}, {"frequency_cm-1": 130, "symmetry": "A1g", "kinetic_energy_and_motion": "Ga 88%"}, {"frequency_cm-1": 149, "symmetry": "E2g", "kinetic_energy_and_motion": "Ni 73%, Ga 25%"}, {"frequency_cm-1": 171, "symmetry": "E2g", "kinetic_energy_and_motion": "Y 47%, Ga 32%, Ni 21%"}, {"frequency_cm-1": 171, "symmetry": "A1g", "kinetic_energy_and_motion": "Ni 88%"}, {"frequency_cm-1": 204, "symmetry": "E2g", "kinetic_energy_and_motion": "Ga 54%, Ni 30%, Y 16%"}, {"frequency_cm-1": 243, "symmetry": "E2g", "kinetic_energy_and_motion": "Ni 72%, Ga 26%"}, {"frequency_cm-1": 278, "symmetry": "E1g", "kinetic_energy_and_motion": "Ga 52%, Ni 48%"}], "optical_modes_by_where_symmetry_allows_them": {"Raman": "2A1g + 2E1g + 5E2g", "infrared": "4A2u + 7E1u", "neither Raman nor infrared": "2A2g + 2B1g + 3B1u + B2g + 3B2u + 3E2u"}}, "ground_state": {"method": "r²SCAN", "program": "dft", "energy_above_hull_meV_per_atom": 14, "magnetic_order": "none"}, "notes_on_the_results": {"notes": ["In r²SCAN the crystal has no gap, so any laser would be in resonance.", "A separate calculation of its harmonic spectrum, by frozen waves, found no imaginary mode at its own wavevectors.", "The remaining notes are on the crystal's structure and ground state.", "The crystal lies 14 meV per atom above another structure of this formula, one built by analogy with a form of TbNi₃Ga₂, in space group P-62m."]}, "run_times": {"this_property": ["r²SCAN DFPT Γ-point phonons with their ground state (18 atoms, 468 k-points): 1.8 h on 16 vCPUs (AMD EPYC)."]}}